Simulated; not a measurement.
{"formula": "PtP2O6F2", "space_group": "P-3", "property": "Bader charges", "method": {"name": "r²SCAN+rVV10, with Bader's analysis of the density", "program": "our DFT code", "known_error": "In our tests on over 100 crystals, our DFT code's and VASP's mean charges of an element differed by 0.01 e in the median, and by about 0.3 e at most, in perchlorates, where our DFT code's match a calculation with all the electrons."}, "notes": ["A Bader charge is not an oxidation state: in a salt it's usually smaller, and in an alloy it also counts how the atoms share the space.", "Our own script averages the atoms' charges, and gives any maximum of the density on a bond between two like atoms of a non-metal or metalloid to those atoms.", "The values leave out spin–orbit coupling.", "The remaining notes are on the crystal's structure and ground state.", "In our tests on compounds of Rh, Ir, Pd, Pt or Au with oxygen or a halogen, the gap in r²SCAN+rVV10 was typically 30 to 50% narrower than HSE06's, which may itself be too wide."], "structure": {"cell": {"a": 4.797, "c": 6.79}, "sites": [["Pt", "1a", 0, 0, 0], ["P", "2d", "1/3", "2/3", 0.2314], ["O", "6g", 0.0373, 0.3489, 0.1751], ["F", "2d", "1/3", "2/3", 0.4581]], "relaxed_in": "r²SCAN+rVV10", "starting_structure": "a calculated one from the Alexandria database"}, "values": {"mean_charges_e": {"Pt": 1.87, "P": 3.9, "O": -1.34, "F": -0.82}, "mean_basin_volumes_Å3": {"Pt": 11.8, "P": 2.8, "O": 13.9, "F": 15.1}}, "ground_state": {"method": "r²SCAN+rVV10", "program": "our DFT code", "energy_above_hull_meV_per_atom": 0, "magnetic_order": "none"}, "notes_on_the_results": {"notes": ["The basins leave out 3% of the cell, where the density is under 0.001 electrons per bohr³."]}, "run_times": {"this_property": ["Our DFT code, r²SCAN+rVV10 single point with Bader charges (11 atoms, 294 k-points): 17 s on 4 vCPUs (AMD EPYC)."]}}